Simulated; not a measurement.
{"series": "Crystals in I4/mmm with 1 Ta and 1+2 X in the primitive cell: Hall coefficients", "what_changes": "the element X, and at times its site or the structure's type", "about": "These values are gathered from the members' own records, and the series may have further members that aren't given here. A pair of members is compared in the methods that have both. The methods disagree on it if two put it in opposite orders, each by more than any stated margin, and it's otherwise too close to tell if one is within that margin. Signs are counted likewise. A percentage is null where the mean size is within the margin. Agreement between methods doesn't show that they're right.", "quantities": [{"quantity": "the mean weak-field Hall coefficient at 295 K, for equal mean free paths, in 1e-10 m³/C", "methods_and_checks": ["Plane-wave PAW DFT, on perfect crystals at zero pressure, some of which may really be disordered, or stable only at another pressure or temperature. The main method is r²SCAN. Every method takes the main one's 0 K lattice. The transport is semiclassical, and the scattering isn't calculated: all states are assumed to have equal paths. The mean is a third of the Hall tensor's trace, and is negative for electrons. Our Hall coefficients missed their lab check, which was fixed beforehand for equal paths. In 15 nonmagnetic compounds at room temperature, two of them silicides and none an aluminide, the main method's differed from the measured ones by a median 59%, with one sign wrong, and 5 of 14 elements' signs were wrong too. For equal times the compounds' differed by 57%, with no sign wrong. With the phonons' own scattering they differed by 39%, with no sign wrong, in the 14 that gave a value. Most of the measurements are of films or were read off figures, and three doubtful ones were left out. Other studies of three of our worst misses, which we looked for only afterwards, differ from those used by up to tenfold and lie nearer to ours, so these figures may overstate our errors up to twofold."], "members": [{"member": "Al3Ta (I4/mmm)", "note": "The mean Hall coefficient's sign depends on the scattering: r²SCAN's for equal paths is the opposite of that for equal times and the phonons' own scattering in r²SCAN and RPBE, and so may be wrong. In r²SCAN its bands' parts of the mean Hall coefficient for equal paths nearly cancel, so unequal scattering could change even its sign.", "r²SCAN": 8.46, "PBEsol": 4.69, "LAK": 7.62, "HSE06": 13.4, "r²SCAN with spin–orbit coupling": 2.71}, {"member": "TaNi3 (I4/mmm)", "r²SCAN": 1.08, "PBEsol": 0.951, "LAK": 1.22, "HSE06": 0.865, "r²SCAN with spin–orbit coupling": 1.01}, {"member": "TaGa3 (I4/mmm)", "note": "The mean Hall coefficient's sign depends on the scattering: r²SCAN's for equal paths is the opposite of that for the phonons' own scattering in r²SCAN and PBEsol, and so may be wrong. In r²SCAN its bands' parts of the mean Hall coefficient for equal paths nearly cancel, so unequal scattering could change even its sign.", "r²SCAN": -5.42, "PBEsol": -9.67, "LAK": -0.472, "HSE06": 0.122, "r²SCAN with spin–orbit coupling": -18.3}, {"member": "TaPd3 (I4/mmm)", "r²SCAN": 2.0, "PBEsol": 1.88, "LAK": 2.12, "HSE06": 1.99, "r²SCAN with spin–orbit coupling": 1.7}], "agreement": {"margin": 0.05, "all methods": {"on_each_member's_sign": {"agree": 3, "disagree": 1}, "on_each_pair's_order": {"agree": 6, "disagree": 0}}, "PBEsol against r²SCAN": {"on_each_member's_sign": {"agree": 4, "disagree": 0}, "on_each_pair's_order": {"agree": 6, "disagree": 0}, "mean_difference": -2.07, "mean_absolute_difference_as_percent_of_the_mean_size": 48.8, "mean_absolute_difference_in_changes_between_members_as_percent_of_their_mean_size": 37.7}, "LAK against r²SCAN": {"on_each_member's_sign": {"agree": 4, "disagree": 0}, "on_each_pair's_order": {"agree": 6, "disagree": 0}, "mean_difference": 1.09, "mean_absolute_difference_as_percent_of_the_mean_size": 35.7, "mean_absolute_difference_in_changes_between_members_as_percent_of_their_mean_size": 40.8}, "HSE06 against r²SCAN": {"on_each_member's_sign": {"agree": 3, "disagree": 1}, "on_each_pair's_order": {"agree": 6, "disagree": 0}, "mean_difference": 2.56, "mean_absolute_difference_as_percent_of_the_mean_size": 63.1, "mean_absolute_difference_in_changes_between_members_as_percent_of_their_mean_size": 52.2}, "r²SCAN with spin–orbit coupling against r²SCAN": {"on_each_member's_sign": {"agree": 4, "disagree": 0}, "on_each_pair's_order": {"agree": 6, "disagree": 0}, "mean_difference": -4.75, "mean_absolute_difference_as_percent_of_the_mean_size": 112.0, "mean_absolute_difference_in_changes_between_members_as_percent_of_their_mean_size": 103.1}}}, {"quantity": "the mean weak-field Hall coefficient at 295 K, for equal relaxation times, in 1e-10 m³/C", "methods_and_checks": ["Plane-wave PAW DFT, on perfect crystals at zero pressure, some of which may really be disordered, or stable only at another pressure or temperature. The main method is r²SCAN. Every method takes the main one's 0 K lattice. The transport is semiclassical, and the scattering isn't calculated: all states are assumed to have equal times. The mean is a third of the Hall tensor's trace, and is negative for electrons. Our Hall coefficients missed their lab check, which was fixed beforehand for equal paths. In 15 nonmagnetic compounds at room temperature, two of them silicides and none an aluminide, the main method's differed from the measured ones by a median 59%, with one sign wrong, and 5 of 14 elements' signs were wrong too. For equal times the compounds' differed by 57%, with no sign wrong. With the phonons' own scattering they differed by 39%, with no sign wrong, in the 14 that gave a value. Most of the measurements are of films or were read off figures, and three doubtful ones were left out. Other studies of three of our worst misses, which we looked for only afterwards, differ from those used by up to tenfold and lie nearer to ours, so these figures may overstate our errors up to twofold."], "members": [{"member": "Al3Ta (I4/mmm)", "note": "The mean Hall coefficient's sign depends on the scattering: r²SCAN's for equal paths is the opposite of that for equal times and the phonons' own scattering in r²SCAN and RPBE, and so may be wrong. In r²SCAN its bands' parts of the mean Hall coefficient for equal paths nearly cancel, so unequal scattering could change even its sign.", "r²SCAN": -22.4, "PBEsol": -20.7, "LAK": -22.5, "HSE06": -21.3, "r²SCAN with spin–orbit coupling": -22.3}, {"member": "TaNi3 (I4/mmm)", "r²SCAN": 2.11, "PBEsol": 1.99, "LAK": 2.32, "HSE06": 1.63, "r²SCAN with spin–orbit coupling": 2.04}, {"member": "TaGa3 (I4/mmm)", "note": "The mean Hall coefficient's sign depends on the scattering: r²SCAN's for equal paths is the opposite of that for the phonons' own scattering in r²SCAN and PBEsol, and so may be wrong. In r²SCAN its bands' parts of the mean Hall coefficient for equal paths nearly cancel, so unequal scattering could change even its sign.", "r²SCAN": -3.42, "PBEsol": -10.0, "LAK": 2.98, "HSE06": -0.486, "r²SCAN with spin–orbit coupling": -5.71}, {"member": "TaPd3 (I4/mmm)", "r²SCAN": 3.13, "PBEsol": 2.94, "LAK": 3.07, "HSE06": 2.81, "r²SCAN with spin–orbit coupling": 2.39}], "agreement": {"margin": 0.05, "all methods": {"on_each_member's_sign": {"agree": 3, "disagree": 1}, "on_each_pair's_order": {"agree": 5, "disagree": 1}}, "PBEsol against r²SCAN": {"on_each_member's_sign": {"agree": 4, "disagree": 0}, "on_each_pair's_order": {"agree": 6, "disagree": 0}, "mean_difference": -1.3, "mean_absolute_difference_as_percent_of_the_mean_size": 27.7, "mean_absolute_difference_in_changes_between_members_as_percent_of_their_mean_size": 30.3}, "LAK against r²SCAN": {"on_each_member's_sign": {"agree": 3, "disagree": 1}, "on_each_pair's_order": {"agree": 5, "disagree": 1}, "mean_difference": 1.61, "mean_absolute_difference_as_percent_of_the_mean_size": 21.8, "mean_absolute_difference_in_changes_between_members_as_percent_of_their_mean_size": 24.1}, "HSE06 against r²SCAN": {"on_each_member's_sign": {"agree": 4, "disagree": 0}, "on_each_pair's_order": {"agree": 6, "disagree": 0}, "mean_difference": 0.808, "mean_absolute_difference_as_percent_of_the_mean_size": 15.6, "mean_absolute_difference_in_changes_between_members_as_percent_of_their_mean_size": 14.2}, "r²SCAN with spin–orbit coupling against r²SCAN": {"on_each_member's_sign": {"agree": 4, "disagree": 0}, "on_each_pair's_order": {"agree": 6, "disagree": 0}, "mean_difference": -0.75, "mean_absolute_difference_as_percent_of_the_mean_size": 10.3, "mean_absolute_difference_in_changes_between_members_as_percent_of_their_mean_size": 9.5}}}, {"quantity": "the mean weak-field Hall coefficient at 295 K, for the phonons' own scattering, in 1e-10 m³/C", "methods_and_checks": ["Plane-wave PAW DFT, on perfect crystals at zero pressure, some of which may really be disordered, or stable only at another pressure or temperature. The main method is r²SCAN. The linearised Boltzmann equation was solved at 295 K, at each functional's own 0 K lattice and without spin–orbit coupling, with harmonic phonons and their couplings from density-functional perturbation theory. It leaves out thermal expansion, anharmonicity, defects and all other scattering. The mean is a third of the Hall tensor's trace, and is negative for electrons. Our Hall coefficients missed their lab check, which was fixed beforehand for equal paths. In 15 nonmagnetic compounds at room temperature, two of them silicides and none an aluminide, the main method's differed from the measured ones by a median 59%, with one sign wrong, and 5 of 14 elements' signs were wrong too. For equal times the compounds' differed by 57%, with no sign wrong. With the phonons' own scattering they differed by 39%, with no sign wrong, in the 14 that gave a value. Most of the measurements are of films or were read off figures, and three doubtful ones were left out. Other studies of three of our worst misses, which we looked for only afterwards, differ from those used by up to tenfold and lie nearer to ours, so these figures may overstate our errors up to twofold."], "members": [{"member": "Al3Ta (I4/mmm)", "note": "With the phonons' scattering, the methods disagree on the mean Hall coefficient's sign.", "r²SCAN": -0.358, "PBEsol": 0.508, "RPBE": -0.408}, {"member": "TaNi3 (I4/mmm)", "r²SCAN": 1.77, "PBEsol": 1.7, "RPBE": 1.77}, {"member": "TaGa3 (I4/mmm)", "r²SCAN": 10.9, "PBEsol": 5.28, "RPBE": 0.009}, {"member": "TaPd3 (I4/mmm)", "r²SCAN": 3.83, "PBEsol": 3.21, "RPBE": 4.04}], "agreement": {"margin": 0.05, "all methods": {"on_each_member's_sign": {"agree": 2, "disagree": 1, "too_close_to_tell": 1}, "on_each_pair's_order": {"agree": 4, "disagree": 2}}, "PBEsol against r²SCAN": {"on_each_member's_sign": {"agree": 3, "disagree": 1}, "on_each_pair's_order": {"agree": 6, "disagree": 0}, "mean_difference": -1.36, "mean_absolute_difference_as_percent_of_the_mean_size": 42.6, "mean_absolute_difference_in_changes_between_members_as_percent_of_their_mean_size": 55.8}, "RPBE against r²SCAN": {"on_each_member's_sign": {"agree": 3, "disagree": 0, "too_close_to_tell": 1}, "on_each_pair's_order": {"agree": 4, "disagree": 2}, "mean_difference": -2.68, "mean_absolute_difference_as_percent_of_the_mean_size": 66.1, "mean_absolute_difference_in_changes_between_members_as_percent_of_their_mean_size": 93.1}}}, {"quantity": "the transverse magnetoresistance at 295 K, in 10 T and for a path of 10 nm, in %", "methods_and_checks": ["Plane-wave PAW DFT, on perfect crystals at zero pressure, some of which may really be disordered, or stable only at another pressure or temperature. The main method is r²SCAN. Every method takes the main one's 0 K lattice. The transport is semiclassical, and the scattering isn't calculated: all states are assumed to have equal paths. It's a mean over three axes at right angles, and has no lab check."], "members": [{"member": "Al3Ta (I4/mmm)", "r²SCAN": 2.8, "PBEsol": 2.7, "LAK": 2.9, "HSE06": 2.0, "r²SCAN with spin–orbit coupling": 2.6}, {"member": "TaNi3 (I4/mmm)", "r²SCAN": 0.17, "PBEsol": 0.18, "LAK": 0.13, "HSE06": 0.19, "r²SCAN with spin–orbit coupling": 0.17}, {"member": "TaGa3 (I4/mmm)", "r²SCAN": 3.8, "PBEsol": 4.4, "LAK": 3.4, "HSE06": 3.2, "r²SCAN with spin–orbit coupling": 3.5}, {"member": "TaPd3 (I4/mmm)", "r²SCAN": 0.26, "PBEsol": 0.26, "LAK": 0.31, "HSE06": 0.26, "r²SCAN with spin–orbit coupling": 0.26}], "agreement": {"margin": 0.01, "all methods": {"on_each_member's_sign": {"agree": 4, "disagree": 0}, "on_each_pair's_order": {"agree": 6, "disagree": 0}}, "PBEsol against r²SCAN": {"on_each_member's_sign": {"agree": 4, "disagree": 0}, "on_each_pair's_order": {"agree": 6, "disagree": 0}, "mean_difference": 0.128, "mean_absolute_difference_as_percent_of_the_mean_size": 10.1, "mean_absolute_difference_in_changes_between_members_as_percent_of_their_mean_size": 15.7}, "LAK against r²SCAN": {"on_each_member's_sign": {"agree": 4, "disagree": 0}, "on_each_pair's_order": {"agree": 6, "disagree": 0}, "mean_difference": -0.0725, "mean_absolute_difference_as_percent_of_the_mean_size": 8.4, "mean_absolute_difference_in_changes_between_members_as_percent_of_their_mean_size": 11.8}, "HSE06 against r²SCAN": {"on_each_member's_sign": {"agree": 4, "disagree": 0}, "on_each_pair's_order": {"agree": 6, "disagree": 0}, "mean_difference": -0.345, "mean_absolute_difference_as_percent_of_the_mean_size": 20.2, "mean_absolute_difference_in_changes_between_members_as_percent_of_their_mean_size": 22.8}, "r²SCAN with spin–orbit coupling against r²SCAN": {"on_each_member's_sign": {"agree": 4, "disagree": 0}, "on_each_pair's_order": {"agree": 6, "disagree": 0}, "mean_difference": -0.125, "mean_absolute_difference_as_percent_of_the_mean_size": 7.1, "mean_absolute_difference_in_changes_between_members_as_percent_of_their_mean_size": 8.2}}}]}